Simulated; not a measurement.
{"formula": "MgTiIrGa", "space_group": "F-43m", "property": "piezoelectric response", "method": {"name": "r²SCAN, from the Berry phases and stresses of strained cells, the Born charges and the vibrations at Γ, at 0 K", "program": "dft", "known_error": "In our tests of r²SCAN on three crystals like wurtzite, d₃₃ was 2 to 20% from the measured one, and a soft crystal's coefficients, or those whose electrons' and atoms' parts largely cancel, can be much further off."}, "notes": ["The coefficients are the independent ones of one domain, in Voigt's notation, with x along a and y in the plane of a and b. e is for a held strain, and d for a free crystal. Both change sign in the inverted crystal.", "The values leave out spin–orbit coupling.", "The remaining notes are on the crystal's structure and ground state.", "In an intermetallic compound, boride, carbide or silicide of a transition metal, the gap in r²SCAN can be too wide as well as too narrow."], "structure": {"cell": {"a": 6.202}, "sites": [["Mg", "4a", 0, 0, 0], ["Ti", "4c", 0.25, 0.25, 0.25], ["Ir", "4b", 0.5, 0.5, 0.5], ["Ga", "4d", 0.75, 0.75, 0.75]], "relaxed_in": "r²SCAN", "starting_structure": "a calculated one from the Open Quantum Materials Database"}, "values": {"largest_longitudinal_e_C_per_m2": 0.69, "largest_longitudinal_d_pC_per_N": 2.9, "largest_shear_d_pC_per_N": 5.1, "size_of_hydrostatic_d_pC_per_N": 0.0, "largest_longitudinal_g_mV_m_per_N": 9.3, "largest_thickness_coupling_k2_percent": 0.5, "largest_shear_thickness_coupling_k2_percent": 1.0, "largest_clamped_film_e31f_C_per_m2": 0.6, "largest_harvesting_figure_GPa": 1.1, "e_C_per_m2": {"e14": -0.6}, "d_pC_per_N": {"d14": -5.1}, "elastic_constants_GPa": {"C11": 195, "C12": 146, "C44": 117}}, "ground_state": {"method": "r²SCAN", "program": "dft", "energy_above_hull_meV_per_atom": 18, "magnetic_order": "none"}, "notes_on_the_results": {"notes": ["The longitudinal e is largest in size along [111], at −0.69 C/m². Of that, −0.14 comes from the electrons with the atoms held, and −0.55 from the atoms' shifts, to which the vibration at 214 cm⁻¹ (54% Ti, 31% Ga and 12% Mg, by kinetic energy) gives −0.47.", "A plate's most nearly longitudinal thickness vibration has a coupling k² of up to 0.5%, with the plate's normal along [111]. Along it, the static permittivity with the cell held is 35.5, and the stiffness against stretching is 318 GPa. A shear thickness vibration's k² is up to 1.0%, with the normal along [110]. Its motion is along (x, y, z) = (0.00, 0.00, 1.00), with an e of 0.60 C/m² in size and a stiffness at zero field of 117 GPa. The static permittivity along that normal is 35.5.", "In a film that its substrate holds in the plane, the transverse coefficient e₃₁,f, which is the charge on its faces for a stretch in the plane, is up to 0.60 C/m² in size, with the film's normal along [001]. With that normal, e₃₁,f is −0.60 C/m² for a stretch along (x, y, z) = (0.71, 0.71, 0.00), against +0.60 for one across that. Of the −0.60, −0.12 comes from the electrons with the atoms held, and −0.48 from the atoms' shifts, to which the vibration at 214 cm⁻¹ (54% Ti, 31% Ga and 12% Mg, by kinetic energy) gives −0.41. The harvesting figure e₃₁,f²/ε is up to 1.1 GPa, with the normal along [001], where the film's relative permittivity is 35.5.", "In size, the largest longitudinal d is 2.9 pC/N, along [111]. The largest voltage coefficient g of a plate with electrodes on its faces, which is d over the free crystal's permittivity, both along its normal, is 9.3 mV m/N, along [111]. The largest shear coefficient of any cut is 5.1 pC/N in size, with the field along [001], and the shear in the plane normal to the field. The crystal isn't polar, so an equal pressure on all sides gives no polarisation."]}, "run_times": {"this_property": ["r²SCAN DFPT Γ-point phonons, permittivity and Born charges with their ground state (4 atoms, 7×7×7 k-mesh, further k-points of its own for the field's response): 21 s on 4 vCPUs (AMD EPYC).", "r²SCAN single point with Berry-phase polarisation, 3 runs (4 atoms, 8×8×8 k-mesh): 6 to 11 s each on 4 vCPUs (AMD EPYC), summing to 28 s.", "Together these used 3.3 vCPU-minutes."]}}